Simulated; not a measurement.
{"material": "amorphous SiO₂/largely crystalline HfO₂ with an oxide layer of 75% Ba and 25% Tb", "family": "dipole layers between amorphous silica and largely crystalline hafnia", "design": {"dopant": "Tb", "codopant": "Ba", "share": 75}, "added_cations_1e14_per_cm2": {"Ba": 5.44, "Tb": 1.81}, "method": "Learned potentials made this structure. NEP89 quenched the two films, and PET-MAD relaxed them, and then, with every mass set to 25 u, melted the middle of the stack at 5000 K, held it at 3200 K for 4.5 ps, cooled it to 1400 K in 9 ps and then to 100 K, and relaxed it. r²SCAN in our DFT code at 500 eV (PAW, Γ point, dipole correction) then relaxed it for up to 12 steps, towards 0.12 eV/Å. Atoms tagged 0 stayed where the potentials put them, and those tagged 2 moved as one body. The undoped stacks' and crystalline oxides' values were calculated beforehand in our DFT code, with the same PAW files. A threshold shift is the vacuum step of a blank, which is the same stack with a layer of HfO₂, less this stack's. The learned potential is poor for open 4f shells, so it melted Y in place of Tb, and only the DFT relaxation tells the two apart. There Tb is trivalent, with its 4f electrons held in the core, so their levels are left out of the gap.", "check_against_measurements": "This method missed its check: for six elements, differences between mean shifts were 0.32 V off, where 0.25 was allowed and predicting no change gives 0.44. That supports a large change's direction, and not its size. The other quantities are unchecked. No measured shift was compared for Ba. No measured shift was compared for Tb.", "limits": "There is no silicon channel, gate metal or fixed charge, and the layer was put at the interface by hand. The potentials have no explicit long-range electrostatics. PET-MAD's energies favour large dipoles more than r²SCAN's do, so it probably exaggerates differences between layers. The slab's free faces can set its gap. The melt's height is fixed by an assumed volume for each oxide, which the added thickness mostly repeats.", "note": "This is one small glass. Its step scatters from glass to glass by 0.6 to 1.2 V, depending on the layer, so only the mean of many is a prediction. A state's shares are as our DFT code divides it among the atoms, and another division would give other shares.", "caution": "Some of these results are doubtful; see the notes after them.", "zero_of_the_shifts": "The blank only adds HfO₂ to HfO₂, which should shift nothing, yet its vacuum step lies 0.26 ± 0.05 V from that of the stack with no layer, for an unknown cause. So the zero of these shifts is unsure by about that much, and those from the blank were mostly more negative than the measured ones.", "threshold_shift_of_all_cells_V": {"mean": -1.059, "standard_error": 0.084, "cells": 127, "mean_from_the_stack_with_no_layer": -0.798}, "r2SCAN": {"vacuum_step_hafnia_less_silica_eV": -0.474, "slab_gap_eV": 3.419, "highest_filled_state_shares": {"O": 0.96, "Si": 0.01, "Hf": 0.02, "Ba": 0.01, "Tb": 0.0}, "lowest_empty_state_shares": {"O": 0.58, "Si": 0.4, "Hf": 0.0, "Ba": 0.02, "Tb": 0.0}, "threshold_shift_V": -0.477, "largest_force_left_eV_per_angstrom": 0.044, "dopants": {"Ba": {"effective_coordination_number": 5.43, "oxygen_bond_angstrom": 2.699, "share_of_its_oxygens_on_Si": 0.67, "share_of_its_oxygens_on_Hf": 0.48}, "Tb": {"effective_coordination_number": 7.03, "oxygen_bond_angstrom": 2.379, "share_of_its_oxygens_on_Si": 0.31, "share_of_its_oxygens_on_Hf": 0.85}}, "Si_O_Si_bridges": 42, "oxygens_on_one_Si": 12, "O_O_bonds": 0}, "structure_from_the_learned_potentials": {"cell_angstrom": [10.5, 10.5, 29.0], "elements": "O O O O Si O O Si O O O Si O O Si O O Si O O O O O O O O O O Si O Si O Si O O Si O Si O O O O Si O Si O O Si O O Si Si Si O O Si O O O O O Si Si O Si Si O Si Si Si O O O O O O O O O O Hf Hf Hf Hf Hf O Hf O O Hf Hf O O O O O O O O Hf O O O Hf Hf O Hf O O Hf Hf O Hf O O Hf O O O O O O Hf O O Hf Hf Hf O O Hf Hf Hf O Hf O O O O O O O O O Ba Ba Ba Tb O O Tb O O O Ba O Ba Ba O O O", "tags": "01000010101100001000110010110110011101110110101010101000111111100011011021212121222121112212122222112212122111122221211112211211211122221111122111111111111111111", "positions_angstrom": [[1.927, 1.31, 7.397], [7.659, 2.03, 10.378], [3.949, 4.829, 5.625], [0.362, 1.265, 5.276], [1.901, 1.433, 5.764], [4.692, 8.739, 5.141], [5.785, 5.351, 15.353], [2.369, 4.428, 5.755], [3.932, 0.382, 14.835], [0.579, 6.617, 7.199], [1.857, 6.007, 11.46], [8.375, 3.177, 9.545], [9.398, 4.539, 6.976], [5.057, 4.369, 7.826], [8.849, 8.543, 5.821], [2.846, 0.21, 5.249], [0.5, 7.235, 16.089], [0.757, 1.27, 8.513], [10.086, 7.746, 5.1], [2.122, 8.178, 5.62], [6.095, 8.592, 11.293], [1.219, 3.461, 11.297], [7.41, 8.107, 5.188], [7.438, 3.297, 8.202], [3.02, 4.408, 9.603], [5.612, 6.641, 6.435], [3.243, 8.787, 13.141], [6.854, 6.302, 11.773], [5.364, 5.053, 6.395], [9.989, 2.627, 9.568], [5.277, 1.198, 15.438], [6.166, 9.104, 7.259], [8.04, 3.655, 6.724], [5.671, 0.423, 16.82], [0.446, 5.089, 9.322], [8.536, 8.441, 9.035], [9.86, 1.13, 7.708], [6.15, 7.113, 10.293], [5.129, 2.967, 10.102], [10.146, 1.376, 12.148], [2.357, 2.89, 5.202], [4.973, 7.878, 9.227], [7.632, 4.864, 11.859], [6.804, 4.389, 5.914], [0.334, 2.143, 10.986], [1.598, 4.3, 7.211], [6.07, 0.76, 11.586], [5.981, 8.136, 5.952], [6.547, 3.559, 12.18], [1.528, 5.65, 5.001], [6.241, 2.347, 11.112], [9.491, 1.085, 6.121], [4.635, 4.385, 9.403], [8.904, 10.156, 5.669], [3.611, 9.394, 7.447], [0.962, 7.053, 5.682], [8.279, 4.546, 10.367], [9.904, 8.553, 9.822], [7.514, 7.203, 9.392], [1.231, 1.013, 10.004], [5.271, 5.659, 10.145], [6.27, 10.016, 10.482], [3.486, 9.31, 14.613], [8.875, 8.168, 7.395], [4.966, 9.235, 8.338], [0.256, 5.11, 7.714], [8.712, 4.771, 12.997], [1.67, 4.823, 10.418], [3.306, 9.262, 5.848], [0.361, 8.66, 15.27], [5.12, 10.446, 9.388], [8.444, 2.309, 5.901], [2.572, 6.531, 23.937], [2.306, 10.245, 20.368], [2.568, 1.282, 23.94], [7.972, 5.26, 18.382], [6.07, 8.971, 23.996], [9.432, 5.295, 20.395], [4.317, 1.321, 21.986], [4.481, 6.516, 17.656], [9.571, 5.16, 22.466], [4.32, 2.574, 23.57], [0.822, 7.823, 23.568], [9.727, 5.952, 17.296], [7.819, 7.824, 23.567], [7.528, 9.993, 18.246], [1.031, 8.108, 20.081], [4.412, 4.179, 18.573], [7.82, 1.324, 21.985], [0.821, 2.573, 23.568], [0.427, 1.352, 19.856], [2.571, 8.972, 23.999], [9.741, 10.348, 20.325], [0.822, 4.045, 22.18], [0.816, 1.323, 21.984], [2.571, 3.723, 23.997], [9.569, 6.528, 23.938], [7.818, 6.574, 21.983], [4.678, 2.681, 15.879], [4.129, 9.56, 19.804], [6.069, 6.53, 23.938], [9.571, 3.719, 23.991], [3.121, 7.705, 19.913], [2.573, 10.41, 22.471], [9.46, 9.536, 18.204], [6.07, 1.281, 23.94], [6.07, 5.16, 22.467], [9.327, 5.194, 15.648], [6.11, 2.65, 20.161], [7.846, 6.852, 19.713], [4.065, 2.906, 20.062], [7.82, 9.297, 22.18], [6.07, 10.41, 22.47], [9.571, 8.968, 23.991], [6.071, 3.722, 23.995], [7.866, 3.679, 19.692], [4.318, 6.571, 21.981], [4.232, 1.214, 18.992], [6.268, 5.295, 20.37], [2.795, 4.969, 20.4], [9.747, 2.891, 20.084], [4.32, 4.045, 22.18], [4.32, 7.822, 23.568], [8.382, 7.621, 17.685], [5.913, 10.325, 20.352], [7.821, 2.574, 23.568], [4.396, 4.714, 16.497], [6.354, 1.072, 18.697], [4.32, 9.295, 22.181], [0.014, 0.83, 18.017], [0.789, 4.494, 19.655], [4.497, 6.135, 19.64], [9.572, 10.41, 22.468], [0.824, 9.296, 22.181], [2.571, 5.16, 22.468], [7.82, 4.046, 22.179], [5.966, 7.715, 19.424], [7.634, 2.49, 18.121], [2.01, 2.666, 19.589], [0.223, 4.256, 17.845], [3.974, 9.212, 17.892], [9.571, 1.278, 23.94], [0.819, 6.571, 21.983], [2.866, 5.568, 15.674], [7.571, 3.591, 15.209], [0.477, 5.54, 13.845], [2.419, 0.972, 17.112], [5.986, 8.483, 17.219], [7.635, 9.793, 9.592], [9.786, 9.606, 16.009], [2.53, 7.498, 17.166], [0.049, 8.462, 13.705], [4.531, 8.335, 15.398], [9.512, 7.978, 19.891], [4.648, 6.528, 13.371], [1.035, 6.418, 18.853], [1.382, 8.608, 11.276], [8.461, 10.314, 13.356], [6.56, 1.186, 14.487], [1.028, 8.916, 18.299], [1.998, 9.212, 15.483]]}, "structure_after_r2SCAN": {"cell_angstrom": [10.5, 10.5, 29.0], "elements": "O O O O Si O O Si O O O Si O O Si O O Si O O O O O O O O O O Si O Si O Si O O Si O Si O O O O Si O Si O O Si O O Si Si Si O O Si O O O O O Si Si O Si Si O Si Si Si O O O O O O O O O O Hf Hf Hf Hf Hf O Hf O O Hf Hf O O O O O O O O Hf O O O Hf Hf O Hf O O Hf Hf O Hf O O Hf O O O O O O Hf O O Hf Hf Hf O O Hf Hf Hf O Hf O O O O O O O O O Ba Ba Ba Tb O O Tb O O O Ba O Ba Ba O O O", "tags": "01000010101100001000110010110110011101110110101010101000111111100011011021212121222121112212122222112212122111122221211112211211211122221111122111111111111111111", "positions_angstrom": [[1.927, 1.31, 7.397], [7.654, 2.057, 10.408], [3.949, 4.829, 5.625], [0.362, 1.265, 5.276], [1.901, 1.433, 5.764], [4.692, 8.739, 5.141], [5.719, 5.527, 15.141], [2.369, 4.428, 5.755], [3.892, 0.648, 14.576], [0.579, 6.617, 7.199], [1.872, 6.114, 11.41], [8.369, 3.19, 9.551], [9.398, 4.539, 6.976], [5.057, 4.369, 7.826], [8.849, 8.543, 5.821], [2.846, 0.21, 5.249], [0.458, 7.551, 15.893], [0.757, 1.27, 8.513], [10.086, 7.746, 5.1], [2.122, 8.178, 5.62], [6.073, 8.609, 11.278], [1.26, 3.542, 11.26], [7.41, 8.107, 5.188], [7.438, 3.297, 8.202], [3.042, 4.502, 9.586], [5.612, 6.641, 6.435], [3.258, 9.026, 12.905], [6.906, 6.34, 11.752], [5.364, 5.053, 6.395], [9.984, 2.659, 9.557], [5.196, 1.484, 15.225], [6.166, 9.104, 7.259], [8.04, 3.655, 6.724], [5.582, 0.698, 16.604], [0.448, 5.127, 9.314], [8.54, 8.534, 9.015], [9.86, 1.13, 7.708], [6.207, 7.134, 10.291], [5.112, 2.981, 10.083], [10.194, 1.492, 12.151], [2.357, 2.89, 5.202], [5.015, 7.872, 9.205], [7.639, 4.877, 11.832], [6.804, 4.389, 5.914], [0.367, 2.232, 10.969], [1.598, 4.3, 7.211], [6.024, 0.79, 11.565], [5.981, 8.136, 5.952], [6.507, 3.628, 12.133], [1.528, 5.65, 5.001], [6.218, 2.382, 11.117], [9.491, 1.085, 6.121], [4.652, 4.416, 9.404], [8.904, 10.156, 5.669], [3.611, 9.394, 7.447], [0.962, 7.053, 5.682], [8.257, 4.58, 10.321], [9.942, 8.787, 9.699], [7.584, 7.263, 9.411], [1.267, 1.099, 10.0], [5.329, 5.679, 10.126], [6.23, 10.039, 10.484], [3.501, 9.561, 14.371], [8.875, 8.168, 7.395], [4.966, 9.235, 8.338], [0.256, 5.11, 7.714], [8.765, 4.694, 12.912], [1.691, 4.904, 10.397], [3.306, 9.262, 5.848], [0.382, 8.933, 15.017], [5.075, 10.447, 9.386], [8.444, 2.309, 5.901], [2.491, 6.838, 23.677], [2.24, 10.506, 20.121], [2.486, 1.589, 23.68], [7.838, 5.647, 18.164], [5.988, 9.278, 23.736], [9.336, 5.607, 20.139], [4.236, 1.628, 21.726], [4.426, 6.79, 17.418], [9.489, 5.467, 22.206], [4.239, 2.882, 23.31], [0.74, 8.13, 23.307], [9.565, 6.394, 17.066], [7.737, 8.131, 23.307], [7.494, 10.394, 18.017], [0.926, 8.522, 19.846], [4.337, 4.462, 18.358], [7.738, 1.631, 21.725], [0.739, 2.88, 23.308], [0.316, 1.704, 19.583], [2.489, 9.279, 23.739], [9.787, 10.56, 20.052], [0.74, 4.352, 21.919], [0.735, 1.63, 21.724], [2.489, 4.03, 23.737], [9.487, 6.835, 23.678], [7.736, 6.881, 21.723], [4.534, 2.923, 15.702], [4.075, 9.826, 19.554], [5.987, 6.837, 23.678], [9.489, 4.026, 23.731], [3.002, 7.993, 19.616], [2.491, 10.717, 22.211], [9.392, 9.882, 17.909], [5.988, 1.588, 23.68], [5.988, 5.467, 22.207], [9.065, 5.766, 15.403], [6.009, 2.974, 19.929], [7.713, 7.198, 19.5], [3.957, 3.184, 19.83], [7.738, 9.604, 21.92], [5.989, 10.717, 22.21], [9.489, 9.275, 23.731], [5.989, 4.029, 23.734], [7.748, 4.031, 19.453], [4.236, 6.878, 21.721], [4.134, 1.503, 18.766], [6.181, 5.618, 20.122], [2.7, 5.267, 20.139], [9.611, 3.197, 19.834], [4.238, 4.352, 21.92], [4.238, 8.129, 23.308], [8.186, 8.013, 17.378], [5.847, 10.641, 20.099], [7.739, 2.882, 23.308], [4.313, 4.963, 16.279], [6.258, 1.404, 18.464], [4.239, 9.602, 21.921], [-0.136, 1.202, 17.745], [0.671, 4.849, 19.356], [4.39, 6.419, 19.397], [9.49, 10.717, 22.208], [0.742, 9.603, 21.921], [2.489, 5.467, 22.207], [7.738, 4.353, 21.919], [5.822, 8.064, 19.218], [7.507, 2.86, 17.872], [1.887, 2.987, 19.281], [0.006, 4.634, 17.567], [3.882, 9.51, 17.646], [9.489, 1.585, 23.68], [0.738, 6.878, 21.723], [2.796, 5.802, 15.417], [7.61, 3.803, 15.243], [0.439, 5.747, 13.751], [2.345, 1.192, 16.866], [5.938, 8.786, 16.973], [7.586, 9.841, 9.575], [9.809, 9.923, 15.717], [2.446, 7.79, 17.025], [0.069, 8.674, 13.468], [4.587, 8.623, 15.131], [9.422, 8.241, 19.526], [4.565, 6.688, 13.191], [0.952, 6.759, 18.614], [1.427, 8.746, 11.148], [8.446, 10.559, 13.302], [6.5, 1.516, 14.309], [0.964, 9.286, 18.04], [2.013, 9.446, 15.237]]}, "notes_on_the_results": {"known_limit": "Where our DFT code holds a lanthanide's 4f shell in the core, it uses pslibrary's PAW files with an added f projector. That projector was set by agreement with VASP, so a repeat in VASP isn't wholly independent. "}, "run_times": ["melt and quench of 2 cells with the learned potential PET-MAD, 64 runs (161 atoms): 2,252 to 5,806 s each on 4 vCPUs (AMD EPYC, Intel Xeon).", "r²SCAN relaxation in our DFT code, 127 runs (161 atoms): 147 to 1,047 s each on 16 vCPUs (AMD EPYC, Intel Xeon).", "HSE06 single point in our DFT code, 4 runs (161 atoms): 501 to 868 s each on 16 vCPUs (AMD EPYC, Intel Xeon)."]}